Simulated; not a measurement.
{"formula": "HfTe2S6", "space_group": "C2/m", "property": "one free layer's structure and bands, and the energy to peel it off the crystal", "method": {"name": "r²SCAN+rVV10, with HSE06 for the gap that is marked so", "program": "dft", "known_error": "In our tests its exfoliation energies lay within the wide scatter of measurements for three crystals and 35% under the one measurement for a fourth, the gaps of 11 monolayers were on average a fifth narrower than tunnelling spectra give on a substrate (which itself narrows them), and the ionisation energies of three dichalcogenides were within 0.15 eV of the usual values on a substrate, so that with the narrow gaps their affinities came out 0.4 to 0.6 eV too large, while wide-gap BN's ionisation energy was 1.5 eV too small. Those tests were all without HSE06."}, "notes": ["Here k is in the reciprocal vectors of the layer's cell.", "The layer's other figures leave out spin–orbit coupling.", "The shortest contact between the crystal's layers is S–S.", "The layer was relaxed with about 14 Å of vacuum between its images, keeping its symmetry, and wasn't tested for distortions or unstable vibrations. Its cell is converged to about 0.3% by its stress, with any steps made between relaxations in fixed cells.", "The space group and the ground state are the bulk crystal's, as are the sizes of the errors in the later notes, though their warnings about the method hold for the layer too.", "The remaining notes are on the crystal's structure and ground state.", "Without spin–orbit coupling, a narrow gap in r²SCAN+rVV10 of a compound of Sb, Te, Hg or Tl can be too wide as well as too narrow."], "caution": "Some of these results are doubtful; see the notes after them.", "values": {"exfoliation_energy_meV_per_Å2": 16.3, "exfoliation_energy_meV_per_atom": 67, "exfoliation_energy_from_a_better_stacking_meV_per_Å2": 17.2, "layer_band_gap_eV": 1.21, "layer_gap_is_direct": null, "layer_least_direct_gap_eV": 1.29, "layer_least_direct_gap_at": "k = (0, 0.5)", "layer_band_gap_hse06_eV": 1.51, "layer_band_gap_with_spin_orbit_eV": 1.12, "layer_ionisation_energy_eV": 6.1, "layer_electron_affinity_eV": 4.89, "layer_magnetic_order": "none", "layer_thickness_between_outermost_nuclei_Å": 3.06, "layer_strain_when_freed_percent": 0.0, "layer_spacing_in_the_crystal_Å": 5.96, "shortest_contact_between_layers_Å": 3.63}, "structure": {"free_layer": {"layer_group_in_its_standard_setting": "c2/m11", "cell": {"a": 3.73, "b": 10.019, "gamma": 100.73}, "columns": ["element", "x", "y", "height_Å"], "atoms": [["Hf", 0.0, 0.0, 0.0], ["Te", 0.3349, 0.6699, -0.014], ["Te", 0.6651, 0.3301, 0.014], ["S", 0.7791, 0.5581, -1.529], ["S", 0.1046, 0.2093, -1.485], ["S", 0.4463, 0.8926, -1.421], ["S", 0.5537, 0.1074, 1.421], ["S", 0.8954, 0.7907, 1.485], ["S", 0.2209, 0.4419, 1.529]], "relaxed_in": "r²SCAN+rVV10"}, "bulk_crystal": {"cell": {"a": 12.118, "b": 3.73, "c": 10.611, "beta": 114.05}, "sites": [["Hf", "2a", 0, 0, 0], ["Te", "4i", 0.3336, 0, 0.6697], ["S", "4i", -0.0057, 0, 0.2369], ["S", "4i", 0.3361, 0, 0.4152], ["S", "4i", 0.3402, 0, 0.9191]], "relaxed_in": "r²SCAN+rVV10", "starting_structure": "a calculated one from the Alexandria database"}}, "ground_state": {"method": "r²SCAN+rVV10", "program": "dft", "energy_above_hull_meV_per_atom": 82, "magnetic_order": "none"}, "notes_on_the_results": {"notes": ["By an estimate from runs of rigid layers, the crystal would gain 0.9 meV/Å² by sliding its layers to another stacking.", "The layer's gap comes out indirect, with its valence top at k = (0, 0.5) and its conduction bottom at Γ, but by under 0.1 eV, too little for the method to settle.", "In HSE06, by the DFT code, at the same positions and without spin–orbit coupling, the layer's gap is 1.51 eV, indirect by 0.12 eV. The crystal's gap in HSE06 is 1.42 eV.", "In the DFT code's r²SCAN+rVV10, the layer's gap is 1.12 eV with spin–orbit coupling and 1.21 eV without."]}, "run_times": {"this_property": ["r²SCAN+rVV10 single point, 12 runs (9 atoms): from 8 s to 17 s (both of those: 90 k-points) on 4 vCPUs (AMD EPYC), summing to 2.4 min.", "r²SCAN+rVV10 relaxation in a fixed cell, 3 runs (9 atoms, 18 k-points, cell with vacuum): from 9 s (6 steps) to 9 s (4 steps) on 16 vCPUs (AMD EPYC), summing to 27 s.", "r²SCAN+rVV10 single point with band energies, 2 runs (9 atoms, 18 k-points, bands at 35 k-points, cell with vacuum): 10 to 13 s each on 16 vCPUs (AMD EPYC).", "r²SCAN+rVV10 single point with band energies, 2 runs (9 atoms, 18 k-points, bands at 19 k-points, cell with vacuum): 13 to 24 s each on 4 vCPUs (AMD EPYC).", "HSE06 single point with band energies (9 atoms, 20 k-points, bands at 2 k-points): 31 s on 32 vCPUs (AMD EPYC).", "HSE06 single point with band energies (9 atoms, 100 k-points, bands at 4 k-points): 32 s on 16 vCPUs (AMD EPYC).", "r²SCAN+rVV10+SOC single point with band energies (9 atoms, 12 k-points, bands at 10 k-points): 12 s on 16 vCPUs (AMD EPYC).", "Together these used 54 vCPU-minutes."]}}